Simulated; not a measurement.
{"formula": "ZrCr2", "space_group": "Cmcm", "property": "shifts of the vibrations at Γ with pressure", "method": {"name": "harmonic modes at Γ, from force constants by displacements in r²SCAN, in cells with 2% less and more volume, with the shape and atoms relaxed, in the same magnetic order", "program": "The DFT code, with our own scripts for the modes and their slopes", "known_error": "In our only test on a metal, Sb, the slope was nearly twice the measured one, while in 14 insulators without moments, half of 62 measured slopes, all under 10 cm⁻¹ per GPa, were met within 0.4."}, "notes": ["A Grüneisen parameter is −d ln ν/d ln V, and a slope is that times the frequency over the bulk modulus, both at zero pressure and 0 K.", "In our tests, two codes' Grüneisen parameters differed by up to 0.15 for lines above 170 cm⁻¹, and mostly by up to 0.4 for those from 90 to 150, and none under 90 was compared. For a line near 90 cm⁻¹ that pressure softens fast, they were −5.9 and −4.4.", "In our tests on 20 non-magnetic metals in r²SCAN, 1.5 times the k-points along each axis changed the highest line's Grüneisen parameter by 3% or less in 18, and by 10 and 14% in the other two.", "The k-points can move a metal's low modes far: in our tests a denser mesh raised one by half in one metal, and made a large imaginary one real in another.", "The remaining notes are on the crystal's structure and ground state.", "A real form can lie above another if it is made at high pressure or temperature. DFT can also misrank two forms, as r²SCAN puts rutile above anatase, and hcp Co above bcc.", "r²SCAN puts the magnetic metals Cr, Fe and Co too low in energy beside many of their compounds, so one that has been made can seem unstable, most of all where that element is among its competing phases.", "r²SCAN can give a metal moments that are too large, or that the real one lacks, and can choose the wrong order.", "r²SCAN's large moments on Cr made several metals' volumes over 5% too large in our tests."], "caution": "Some of these results are doubtful; see the notes after them.", "values": {"highest_mode_slope_cm-1_per_GPa": 4.6, "highest_mode_gruneisen_parameter": 1.24, "least_gruneisen_parameter_of_modes_from_50_cm-1": 0.8, "modes": [{"frequency_cm-1": 96, "symmetry": "B1u", "allowed_in": "infrared", "gruneisen_parameter": 0.8, "slope_cm-1_per_GPa": 0.9, "kinetic_energy_and_motion": "Zr 83%, Cr 17%"}, {"frequency_cm-1": 97, "symmetry": "Ag", "allowed_in": "Raman", "gruneisen_parameter": 2.3, "slope_cm-1_per_GPa": 2.7, "kinetic_energy_and_motion": "Cr 84%, Zr 16%"}, {"frequency_cm-1": 100, "symmetry": "Au", "allowed_in": "neither Raman nor infrared", "gruneisen_parameter": 1.0, "slope_cm-1_per_GPa": 1.2, "kinetic_energy_and_motion": "Zr 88%"}, {"frequency_cm-1": 113, "symmetry": "B1g", "allowed_in": "Raman", "gruneisen_parameter": 1.7, "slope_cm-1_per_GPa": 2.3, "kinetic_energy_and_motion": "Cr 85%"}, {"frequency_cm-1": 132, "symmetry": "B2u", "allowed_in": "infrared", "gruneisen_parameter": 2.2, "slope_cm-1_per_GPa": 3.5, "kinetic_energy_and_motion": "Zr 86%"}, {"frequency_cm-1": 134, "symmetry": "B3g", "allowed_in": "Raman", "gruneisen_parameter": 2.3, "slope_cm-1_per_GPa": 3.6, "kinetic_energy_and_motion": "Zr 98%"}, {"frequency_cm-1": 149, "symmetry": "B1g", "allowed_in": "Raman", "gruneisen_parameter": 2.1, "slope_cm-1_per_GPa": 3.8, "kinetic_energy_and_motion": "Zr 61%, Cr 39%"}, {"frequency_cm-1": 152, "symmetry": "B3u", "allowed_in": "infrared", "gruneisen_parameter": 1.4, "slope_cm-1_per_GPa": 2.5, "kinetic_energy_and_motion": "Cr 53%, Zr 47%"}, {"frequency_cm-1": 161, "symmetry": "B2u", "allowed_in": "infrared", "gruneisen_parameter": 1.6, "slope_cm-1_per_GPa": 3.1, "kinetic_energy_and_motion": "Cr 55%, Zr 45%"}, {"frequency_cm-1": 162, "symmetry": "Ag", "allowed_in": "Raman", "gruneisen_parameter": 2.2, "slope_cm-1_per_GPa": 4.3, "kinetic_energy_and_motion": "Zr 98%"}, {"frequency_cm-1": 163, "symmetry": "B2g", "allowed_in": "Raman", "gruneisen_parameter": 2.2, "slope_cm-1_per_GPa": 4.2, "kinetic_energy_and_motion": "Zr 80%, Cr 20%"}, {"frequency_cm-1": 165, "symmetry": "B1u", "allowed_in": "infrared", "gruneisen_parameter": 1.7, "slope_cm-1_per_GPa": 3.3, "kinetic_energy_and_motion": "Cr 52%, Zr 48%"}, {"frequency_cm-1": 172, "symmetry": "Au", "allowed_in": "neither Raman nor infrared", "gruneisen_parameter": 1.38, "slope_cm-1_per_GPa": 2.8, "kinetic_energy_and_motion": "Cr 97%"}, {"frequency_cm-1": 173, "symmetry": "B3g", "allowed_in": "Raman", "gruneisen_parameter": 2.01, "slope_cm-1_per_GPa": 4.2, "kinetic_energy_and_motion": "Zr 99%"}, {"frequency_cm-1": 177, "symmetry": "B2g", "allowed_in": "Raman", "gruneisen_parameter": 1.5, "slope_cm-1_per_GPa": 3.2, "kinetic_energy_and_motion": "Cr 80%, Zr 20%"}, {"frequency_cm-1": 178, "symmetry": "B3u", "allowed_in": "infrared", "gruneisen_parameter": 1.41, "slope_cm-1_per_GPa": 3.0, "kinetic_energy_and_motion": "Cr 98%"}, {"frequency_cm-1": 179, "symmetry": "Ag", "allowed_in": "Raman", "gruneisen_parameter": 1.41, "slope_cm-1_per_GPa": 3.0, "kinetic_energy_and_motion": "Zr 76%, Cr 24%"}, {"frequency_cm-1": 184, "symmetry": "B1g", "allowed_in": "Raman", "gruneisen_parameter": 1.58, "slope_cm-1_per_GPa": 3.5, "kinetic_energy_and_motion": "Cr 81%, Zr 19%"}, {"frequency_cm-1": 185, "symmetry": "B3g", "allowed_in": "Raman", "gruneisen_parameter": 1.74, "slope_cm-1_per_GPa": 3.9, "kinetic_energy_and_motion": "Cr 98%"}, {"frequency_cm-1": 186, "symmetry": "B1u", "allowed_in": "infrared", "gruneisen_parameter": 1.85, "slope_cm-1_per_GPa": 4.1, "kinetic_energy_and_motion": "Cr 93%"}, {"frequency_cm-1": 189, "symmetry": "B2u", "allowed_in": "infrared", "gruneisen_parameter": 1.41, "slope_cm-1_per_GPa": 3.2, "kinetic_energy_and_motion": "Cr 93%"}, {"frequency_cm-1": 194, "symmetry": "B3u", "allowed_in": "infrared", "gruneisen_parameter": 1.54, "slope_cm-1_per_GPa": 3.6, "kinetic_energy_and_motion": "Cr 98%"}, {"frequency_cm-1": 197, "symmetry": "B2u", "allowed_in": "infrared", "gruneisen_parameter": 1.47, "slope_cm-1_per_GPa": 3.5, "kinetic_energy_and_motion": "Cr 92%"}, {"frequency_cm-1": 199, "symmetry": "Au", "allowed_in": "neither Raman nor infrared", "gruneisen_parameter": 1.61, "slope_cm-1_per_GPa": 3.8, "kinetic_energy_and_motion": "Cr 91%"}, {"frequency_cm-1": 208, "symmetry": "B3g", "allowed_in": "Raman", "gruneisen_parameter": 1.59, "slope_cm-1_per_GPa": 4.0, "kinetic_energy_and_motion": "Cr 99%"}, {"frequency_cm-1": 211, "symmetry": "B1u", "allowed_in": "infrared", "gruneisen_parameter": 1.91, "slope_cm-1_per_GPa": 4.8, "kinetic_energy_and_motion": "Cr 88%"}, {"frequency_cm-1": 212, "symmetry": "B1g", "allowed_in": "Raman", "gruneisen_parameter": 1.57, "slope_cm-1_per_GPa": 4.0, "kinetic_energy_and_motion": "Cr 95%"}, {"frequency_cm-1": 217, "symmetry": "B3u", "allowed_in": "infrared", "gruneisen_parameter": 1.49, "slope_cm-1_per_GPa": 3.9, "kinetic_energy_and_motion": "Cr 97%"}, {"frequency_cm-1": 234, "symmetry": "Ag", "allowed_in": "Raman", "gruneisen_parameter": 1.42, "slope_cm-1_per_GPa": 4.0, "kinetic_energy_and_motion": "Cr 90%"}, {"frequency_cm-1": 244, "symmetry": "B2u", "allowed_in": "infrared", "gruneisen_parameter": 1.09, "slope_cm-1_per_GPa": 3.2, "kinetic_energy_and_motion": "Cr 93%"}, {"frequency_cm-1": 267, "symmetry": "B1u", "allowed_in": "infrared", "gruneisen_parameter": 1.09, "slope_cm-1_per_GPa": 3.5, "kinetic_energy_and_motion": "Cr 97%"}, {"frequency_cm-1": 299, "symmetry": "Ag", "allowed_in": "Raman", "gruneisen_parameter": 1.16, "slope_cm-1_per_GPa": 4.2, "kinetic_energy_and_motion": "Cr 99%"}, {"frequency_cm-1": 311, "symmetry": "B2u", "allowed_in": "infrared", "gruneisen_parameter": 1.24, "slope_cm-1_per_GPa": 4.6, "kinetic_energy_and_motion": "Cr 99%"}], "bulk_modulus_GPa": 84, "percent_change_of_axes_for_1_percent_of_volume": {"a": 0.31, "b": 0.31, "c": 0.39}}, "measured": ["Measured on ZrCr2 (C15, Fd-3m): bulk modulus 162 GPa."], "structure": {"cell": {"a": 5.4, "b": 8.618, "c": 8.578}, "sites": [["Zr", "8f", 0, 0.3322, 0.0627], ["Cr", "4a", 0, 0, 0], ["Cr", "4c", 0, 0.8193, 0.25], ["Cr", "8g", 0.2493, 0.077, 0.25]], "relaxed_in": "r²SCAN", "starting_structure": "a measured one from the Crystallography Open Database"}, "ground_state": {"method": "r²SCAN", "program": "dft", "energy_above_hull_meV_per_atom": 135, "magnetic_order": "ferrimagnetic"}, "notes_on_the_results": {"notes": ["If it's really a metal, free electrons largely hide the infrared lines.", "A separate calculation of its harmonic spectrum, by frozen waves, found no imaginary mode at its own wavevectors.", "The remaining notes are on the crystal's structure and ground state.", "Its volume ends 7% larger than in the measured structure from which it began, which is beyond the usual error.", "The crystal's relaxation began in space group P6_3/mmc with 12 atoms in the primitive cell, and didn't keep that symmetry.", "Another structure of this formula, one from the Materials Project in space group I4_1/amd, lies 16 meV per atom below the crystal.", "A non-collinear magnetic order, of which none was calculated, is likely to be lower."]}, "run_times": {"this_property": ["r²SCAN relaxation in a fixed cell, 8 runs (12 atoms, 500 k-points, spin-polarised): from 32 s (2 steps) to 56 s (4 steps) on 16 vCPUs (AMD EPYC), summing to 5.7 min.", "r²SCAN finite-difference Γ-point phonons with their ground state, 3 runs (12 atoms, 500 k-points, spin-polarised): 25 to 29 min each on 16 vCPUs (Intel Xeon), summing to 82 min.", "Together these used 23 vCPU-hours."]}}